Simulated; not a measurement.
{"formula": "Rb2NbOF5", "space_group": "I4mm", "property": "spin–orbit splittings at the band edges", "method": {"name": "r²SCAN with spin–orbit coupling", "program": "dft", "known_error": "In our tests on 11 semiconductors with no atom heavier than tellurium, r²SCAN's split-off energies were typically 5% under the measured ones (in Carrier and Wei, arXiv:cond-mat/0403409), while its gaps are usually too narrow, and its spin splittings have had only one test against measurement (Sakano et al., arXiv:1205.3005)."}, "notes": ["The bands, and so the gap, were made self-consistent with spin–orbit coupling, with no atom moved.", "Coordinates of k are in the reciprocal axes of the conventional cell.", "The remaining notes are on the crystal's structure and ground state.", "In a wide-gap oxide of Ti, V, Nb, Ta, Mo or W, the gap in r²SCAN is typically 0 to 15% below the measured edge of absorption, by our tests."], "structure": {"cell": {"a": 5.991, "c": 9.407}, "sites": [["Rb", "4b", 0, 0.5, 0], ["Nb", "2a", 0, 0, 0.2525], ["O", "2a", 0, 0, 0.4395], ["F", "2a", 0, 0, 0.0301], ["F", "8c", 0.2286, 0.2286, 0.2292]], "relaxed_in": "r²SCAN", "starting_structure": "a calculated one from the Alexandria database"}, "values": {"r²SCAN_gap_without_the_coupling_eV": 5.06, "r²SCAN_gap_with_the_coupling_eV": 5.05, "valence_top_at": "near k = (0.33, 0.33, 0)", "conduction_bottom_at": "Γ", "valence_spin_splitting_meV": 3, "conduction_spin_splitting_meV": 0, "conduction_spin_splitting_coefficient_α_eV_Å": "under 0.05"}, "ground_state": {"method": "r²SCAN", "program": "dft", "energy_above_hull_meV_per_atom": 30, "magnetic_order": "none"}, "notes_on_the_results": {"notes": ["Without the coupling, neither edge is a threefold level that lies clear of the other bands, so no split-off energy is given.", "Spins at the valence edge: the band's two branches lie 2.5 meV apart. The edge is a valley away from the k-points at which time reversal makes them meet, so it has no linear coefficient.", "Spins at the conduction edge: the band's two branches lie within 1 meV of each other. Near Γ they have no splitting that is linear in k, or one with a coefficient under 0.05 eV Å. The fit gives about 0.005, which is too small to be resolved here."]}, "run_times": {"this_property": ["r²SCAN+SOC single point with band energies (9 atoms, 75 k-points, with a search for the band edges over many further k-points): 19 s on 16 vCPUs (Intel Xeon)."]}}